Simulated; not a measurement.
{"formula": "Cu2GeS3", "space_group": "Imm2", "property": "dilute substitutional solute", "of": {"solute": "Co"}, "method": {"name": "r²SCAN supercell, relaxed in a fixed cell and corrected for its strain", "program": "dft", "known_error": "In pure non-magnetic metals, plain r²SCAN missed 22 measured heats of solution by 0.13 eV on average and up to 0.5, 32 changes of volume by 0.6 Å³ and up to 3.8, with transition metals' the worst, and 18 bindings with a vacancy by 0.07 eV and up to 0.2, and all three heats at saturation were 0.3 to 0.7 eV too high; no compound was checked."}, "notes": ["One atom of Co took the place of one of Ge or Cu or S in a supercell of 54 atoms that repeats every 11.1 Å, and the atoms were relaxed in the fixed cell. Each of four unlike sites was calculated.", "An element's sites are numbered in the order in which the structure lists them.", "The remaining notes are on the crystal's structure and ground state.", "r²SCAN puts Cu's and Ag's filled d levels too high, so such a compound's gap is typically 0.6 to 1.1 eV too narrow, and can close."], "caution": "Some of these results are doubtful; see the notes after them.", "structure": {"cell": {"a": 3.748, "b": 11.105, "c": 5.277}, "sites": [["Cu", "4d", 0, 0.3334, 0], ["Ge", "2a", 0, 0, 0.0304], ["S", "2b", 0, 0.5, 0.2591], ["S", "4d", 0, 0.1678, 0.2562]], "relaxed_in": "r²SCAN", "starting_structure": "a calculated one from the Materials Project"}, "values": {"replaces": "Ge", "heat_of_solution_from_its_element_eV": -0.25, "chemical_potential_of_the_replaced_atom_for_that_heat_from_its_element_eV": 0.0, "heat_of_solution_at_saturation_eV": 0.51, "change_of_volume_Å3_per_solute_atom": -5.9, "solute_moment_μB": 2.1}, "ground_state": {"method": "r²SCAN", "program": "dft", "energy_above_hull_meV_per_atom": 11, "magnetic_order": "none"}, "notes_on_the_results": {"notes": ["Its heat of solution on Ge is −0.25 eV, counted from ferromagnetic fcc Co (space group Fm-3m, lower in r²SCAN than its usual form), so dissolving it gives off heat. That is for the growth of the host that favours the solute most, with a chemical potential, counted from the element at 0 K, of 0.00 eV for Ge, in equilibrium with elemental Ge. The heat would be −0.08 eV on Cu, 1.67 eV on S1 and 2.79 eV on S2, in the growth that favours each. At saturation the heat on Ge is 0.51 eV, with chemical potentials, counted from the elements at 0 K, of −0.76 eV for Co and 0.00 eV for Ge, in equilibrium with elemental Ge, solid GeS₂ from the Materials Project and solid Co₂Ge₃S₃ from the Materials Project. The higher the heat at saturation, the less dissolves. r²SCAN puts the magnetic metal Co too low in energy beside many of its compounds, so a heat that is counted from it may be some tenths of an eV too high, above all where the solute loses its moment.", "With the Co on Ge, relaxing moves the nearest atoms: 4 S by 0.03 Å inwards on average. The Co ends 0.05 Å off the site, and as nearest neighbours has 4 S at 2.20 to 2.32 Å. By the cell's stress and the host's bulk modulus, each atom of Co would shrink the crystal by 5.9 Å³, or 32% of a mean atom's volume. The Co has a moment of 2.15 μB. A real solute's may fluctuate or be screened, which this calculation can't show, and its size and heat depend on it. The cell has a net moment of 2.47 μB, along the solute's.", "On Cu the Co would change the volume by +0.9 Å³, has a moment of 1.91 μB, and has 4 S at 2.24 to 2.30 Å. On S1 it would change the volume by −1.0 Å³, has a moment of 1.71 μB, and has 2 Ge at 2.33 Å and 2 Cu at 2.57 Å.", "With the Co on S2, a check fails. Of the 25 atoms over 5.3 Å away, it moves 1 by more than the 0.5 Å that is allowed. The largest such move is Cu's 1.14 Å, so the supercell may be too small for it, or the crystal unstable. That bears only on a much dearer site's figure.", "No site between the atoms was calculated. Each cell was relaxed again after the Co had been pushed 0.3 Å off its place, so that no symmetry could hold it. That gained no more than 0.02 eV. A lower form may still have been missed. Zero-point motion and the entropy of vibrations are left out.", "Only the neutral solute was calculated. The host's bands only touch or overlap slightly, so the real crystal may have a gap, and a charged solute may then cost less."]}, "run_times": {"this_property": ["Choice of a supercell: 4 s on 16 vCPUs (AMD EPYC).", "r²SCAN single point (6 atoms, 1,296 k-points): 27 s on 4 vCPUs (AMD EPYC).", "r²SCAN single point, 2 runs (6 atoms, 1,296 k-points): 26 s each on 4 vCPUs (AMD EPYC).", "r²SCAN single point, 8 runs (54 atoms, spin-polarised): from 43 s (16 k-points) to 6.9 min (144 k-points) on 16 vCPUs (AMD EPYC), summing to 23 min.", "r²SCAN relaxation in a fixed cell, 16 runs (54 atoms, 16 k-points): from 26 s (5 steps) to 4.1 min (spin-polarised, 7 steps) on 16 vCPUs (AMD EPYC), summing to 25 min.", "Together these used 13 vCPU-hours.", "Its runs, timed or not, include those on the perfect crystal, but not any shared ones behind its elements' energies and its competing phases."]}}